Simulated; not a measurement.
{"formula": "Sr2ScZrO6", "space_group": "C2/m", "property": "electric field gradients and quadrupole couplings", "method": {"name": "r²SCAN", "program": "dft", "known_error": "In our tests on 74 crystals, none a known magnet or with a U, 83 quadrupole couplings lay typically 10% from the measured ones, but small ones can be far off, and in four salts with nearly degenerate d orbitals Fe's Mössbauer splittings were mostly 1.6 to 3 times too large."}, "notes": ["The gradients are for atoms at rest. Vzz is the tensor's principal value of largest size. A coupling is the size of eQVzz/h, for the isotope's tabulated quadrupole moment Q (Stone, IAEA, INDC(NDS)-0833, 2021). A site's number counts its element's sites in the structure's order.", "The gradients are those of the magnetic state, whose order, uneven filling of the orbitals or slight distortion can give a site a gradient or an asymmetry that the structure's symmetry forbids. Where it makes a site's atoms differ, the largest is given. An NQR line leaves out the hyperfine field of that order, which would split it.", "The remaining notes are on the crystal's structure and ground state.", "r²SCAN can give a metal moments that are too large, or that the real one lacks, and can choose the wrong order."], "caution": "Some of these results are doubtful; see the notes after them.", "values": {"sites": {"Sr": {"Vzz_1e21_V_per_m2": -3.83, "asymmetry": 0.35, "isotope": "87Sr", "quadrupole_coupling_size_MHz": 28.2, "highest_NQR_line_MHz": 4.66}, "Sc": {"Vzz_1e21_V_per_m2": -0.75, "asymmetry": 0.12, "Vzz_axis": "at 44° to its shortest bond (to O)", "isotope": "45Sc", "quadrupole_coupling_size_MHz": 3.99, "highest_NQR_line_MHz": 0.854}, "Zr": {"Vzz_1e21_V_per_m2": -1.98, "asymmetry": 0.21, "isotope": "91Zr", "quadrupole_coupling_size_MHz": 8.41, "highest_NQR_line_MHz": 2.5}, "O1": {"Vzz_1e21_V_per_m2": -2.77, "asymmetry": 0.82, "isotope": "17O", "quadrupole_coupling_size_MHz": 1.71, "highest_NQR_line_MHz": 0.468}, "O2": {"Vzz_1e21_V_per_m2": -3.12, "asymmetry": 0.08, "isotope": "17O", "quadrupole_coupling_size_MHz": 1.93, "highest_NQR_line_MHz": 0.578}}}, "structure": {"cell": {"a": 10.032, "b": 5.801, "c": 5.831, "beta": 125.38}, "sites": [["Sr", "4i", 0.2504, 0, 0.7594], ["Sc", "2a", 0, 0, 0], ["Zr", "2d", 0, 0.5, 0.5], ["O", "4i", 0.2504, 0, 0.327], ["O", "8j", 0.0416, 0.2502, 0.7912]], "relaxed_in": "r²SCAN", "starting_structure": "a calculated one from the Alexandria database"}, "ground_state": {"method": "r²SCAN", "program": "dft", "energy_above_hull_meV_per_atom": 87, "magnetic_order": "ferromagnetic"}, "notes_on_the_results": {"notes": ["At Sr, Zr, O1 and O2, a coarser mesh of k-points may change the gradient by up to a quarter, or by 0.04 × 10²¹ V/m² where it is small.", "Where the asymmetry is near 1, Vzz's sign and axis say little.", "The remaining notes are on the crystal's structure and ground state.", "The crystal's carriers and moments are those of holes in its anions' p bands. A functional without exact exchange spreads such holes too far, and so can a hybrid on the same symmetric structure. A real crystal would probably trap them, on single anions or in bonds between two, and not be a magnetic metal."]}, "run_times": {"this_property": ["r²SCAN single point with electric field gradients, 2 runs (10 atoms, spin-polarised): 58 s (11×11×11 k-mesh) and 95 s (14×14×14 k-mesh) on 16 vCPUs (AMD EPYC)."]}}